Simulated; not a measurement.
{"formula": "BaSrS2", "space_group": "R-3m", "property": "Bader charges", "method": {"name": "r²SCAN+rVV10, with Bader's analysis of the density", "program": "our DFT code", "known_error": "In our tests on over 100 crystals, our DFT code's and VASP's mean charges of an element differed by 0.01 e in the median, and by about 0.3 e at most, in perchlorates, where our DFT code's match a calculation with all the electrons."}, "notes": ["A Bader charge is not an oxidation state: in a salt it's usually smaller, and in an alloy it also counts how the atoms share the space.", "Our own script averages the atoms' charges, and gives any maximum of the density on a bond between two like atoms of a non-metal or metalloid to those atoms.", "The remaining notes are on the crystal's structure and ground state.", "The gap in r²SCAN+rVV10 is typically 20 to 30% too narrow, by our tests."], "structure": {"cell": {"a": 4.382, "c": 21.543}, "sites": [["Ba", "3a", 0, 0, 0], ["Sr", "3b", 0, 0, 0.5], ["S", "6c", 0, 0, 0.2453]], "relaxed_in": "r²SCAN+rVV10", "starting_structure": "a calculated one from the Alexandria database"}, "values": {"mean_charges_e": {"Ba": 1.45, "Sr": 1.53, "S": -1.49}, "mean_basin_volumes_Å3": {"Ba": 27.0, "Sr": 19.4, "S": 36.5}}, "ground_state": {"method": "r²SCAN+rVV10", "program": "our DFT code", "energy_above_hull_meV_per_atom": 13, "magnetic_order": "none"}, "run_times": {"this_property": ["Our DFT code, r²SCAN+rVV10 single point with Bader charges (4 atoms, 392 k-points): 7 s on 4 vCPUs (AMD EPYC)."]}}